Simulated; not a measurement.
{"film": "amorphous Ga–Zn oxide (Ga:Zn = 2:1)", "defect": "one added H", "method": "Plane-wave PAW DFT in VASP 6.6.1, with the potentials In_d, Ga_d_GW, Zn, O and H, at 450 eV, in a periodic amorphous cell of about 72 metal atoms, made self-consistent at the one k-point (¼, ¼, ¼). Each run begins with a rough one in PBEsol, which in a charged cell gives a BRMIX warning, as it starts from neutral atoms. Every run is a single point at a structure that r²SCAN relaxed in our DFT code, in a cell that a learned potential had quenched. A defect's structure is a minimum from a search about one site. It needn't be the lowest there, nor its charge the stable one. The cell has one defect for about 100 O, and a uniform background cancels any charge. Its O are matched to the perfect film's by the least movement, which also names any vacant site, and a distance from the defect is from the nearest of that site and its H. r²SCAN and LAK are meta-GGAs, and HSE06 is a screened hybrid. A shift is a core electron's binding energy, as XPS sees it, less its element's mean in the perfect cell. An initial-state shift has no hole, and is that of the depth of r²SCAN's 1s level, for the metals too. A shift with the hole comes from the cost in total energy of taking an electron from one atom's O 1s, In 3d, Ga 2p or Zn 2p shell and out of the cell, while the valence electrons relax, without spin, and the atoms and the other core electrons are held. That cost less the 1s level's depth is set against its mean over eight O, or two atoms of that metal, drawn at random from the perfect cell, and the difference is added to the initial-state shift. A defect's cell is aligned with the perfect one on the levels of the half of the atoms that lie furthest from the defect. The atoms described are any hydroxyl's O, the nearest metal to any H on metal and, where electrons are trapped, the nearby metal or pair of metals whose spheres gain most s electrons in r²SCAN. Beside an H, those must also match the metals that hold the electrons in our DFT code. If that leaves no O or no metal, the most changed one is added, which is that within 4 Å whose 1s level the defect moves most, up or down. In, Ga and Zn count as bonded to O within 2.65, 2.35 and 2.5 Å, and to H within 2.45, 2.2 and 2.25, and H to O within 1.3.", "film's_making": "The film is modelled by 8 cubic, periodic and stoichiometric cells of 168 atoms, with no surface and no hydrogen of their own. A learned potential cooled each from a melt, at 10 K/ps from 1,900 to 700 K, at no pressure. r²SCAN relaxed the cells to zero pressure, though a cube keeps a shear stress of about 1 GPa, and aged them: it put a vacancy (neutral, and +2) or a proton at each O, or a hydride beside each metal atom, relaxed, undid that and relaxed again, and kept any form that was over 0.04 eV lower with no O–O or metal–metal bond. A wider search can still find lower ones. A sputtered or ALD film isn't made so, and its structure may differ.", "known_errors": "An initial-state shift can have the wrong sign beside a defect: in our first 450 or so defects, r²SCAN's hole added 0.4 to 1.0 eV at a hydroxyl, and took 0.3 to 1.0 eV from a metal with trapped electrons, 0.2 ± 0.1 from a hydride's metal and 0.1 ± 0.2 from an O beside a vacancy. Beside a charged defect that was alone, with no free carriers, the shifts would be roughly 0.2 eV higher for each positive charge and lower for each negative one, which can be 100% of them, and that isn't added. The few drawn atoms leave the zero of the shifts with a hole unsure by about 0.04 eV, or 8% of a shift of 0.5 eV. In five defects' cells, a cutoff of 600 eV or four k-points moved r²SCAN's shifts by at most 0.01 eV, or 2% of their mean size. Between gases, such shifts were within about 5% of those of PySCF with all electrons, though each metal had only two or three gases. No larger cell was tried, and no second code has repeated a film.", "lab_check": "Against hydroxyls' measured O 1s shifts in eight crystalline hydroxides and oxyhydroxides, r²SCAN's were 14% (0.16 eV) off on average, mostly too small, which passes our bar of 25%. LAK's and HSE06's were 12% off. In amorphous InGaZnO₄, ZnGa₂O₄ and ZnAl₂O₄, seven separations of O 1s from a metal's line, less the same in that metal's own oxide, were 92% (0.23 eV) off in r²SCAN, which misses that bar, though the sources themselves scatter by 0.1 to 0.3 eV. The shifts of metal–metal bonds in GaSe and InSe had the right sign and were 33% too small, but are too few for a test. No shift at a vacancy or a hydride was checked.", "series": "XPS shifts: added H atoms in amorphous Ga–Zn oxide (Ga:Zn = 2:1)", "cell": {"name": "cell 7, site 140", "atoms_with_no_defect": "Ga48 Zn24 O96", "side_Å": 12.9, "film's_density_g/cm³": 5.08}, "charge": "+1", "hydrogen_is": "a hydroxyl", "atoms_within_4_Å_of_the_defect_or_described_below,_by_their_numbers_in_this_cell,_xyz_in_Å": "H 168: 0.00 0.00 0.00; O 105: -0.06 -0.77 0.59; O 72: -0.27 0.88 -1.77; Ga 14: 0.69 -2.15 -0.45; Ga 7: -2.06 -0.83 1.35; O 131: -2.59 -0.43 -0.37; Ga 12: -2.06 1.01 -1.41; O 140: 2.45 -1.58 -0.29; O 76: -0.18 -2.08 -2.12; Ga 32: -0.07 -0.44 -3.11; O 133: 0.61 0.86 3.05; Zn 57: 1.36 1.95 -2.29; Ga 40: 0.46 -0.97 3.12; O 97: -2.27 0.81 2.30; O 163: -0.36 2.99 1.61; O 117: -1.08 -1.84 2.67; O 99: 2.96 1.24 -1.24; Ga 37: -0.94 1.93 2.99; O 148: 1.71 -2.30 2.45; Ga 45: 3.50 -0.48 -1.38; O 93: -2.71 2.68 -0.68; Ga 18: 3.17 -1.70 1.46; O 104: 1.52 0.31 -3.57; O 164: 0.44 3.81 -0.79; Ga 30: 1.19 3.67 0.89; O 142: 0.68 -3.91 0.00; Zn 62: 2.48 1.49 2.73", "about_this_form": ["The film doesn't go back once this defect is undone, so its changes include a lasting rearrangement."], "atoms": [{"line": "O 1s of atom 105", "is": "a hydroxyl's O", "neighbours_(and_how_many_O_each_metal_has)": "Ga at 1.89 Å (4 O), Ga at 2.14 Å (5 O); H at 0.979 Å", "from_the_defect_Å": 0.98, "in_the_perfect_film": "Ga at 1.86 Å (4 O), Ga at 1.86 Å (4 O), Ga at 2.04 Å (5 O)", "moved_from_there_Å": 0.86, "initial-state_shift_in_r²SCAN_eV": 0.69, "of_which_the_change_from_the_perfect_film_eV": 0.7, "shift_with_the_hole_eV": {"r²SCAN": 1.22, "LAK": 1.35, "HSE06": 1.24}}, {"line": "Ga 2p of atom 40", "is": "the most changed metal within 4 Å", "neighbours": "O at 1.82, 1.84, 1.90 and 1.94 Å; nearest metal Zn at 2.84 Å", "from_the_defect_Å": 3.3, "in_the_perfect_film": "O at 1.86, 1.90, 1.94, 1.96 and 2.04 Å; nearest metal Zn at 2.92 Å", "moved_from_there_Å": 0.22, "initial-state_shift_in_r²SCAN_eV": 0.28, "of_which_the_change_from_the_perfect_film_eV": 0.66, "shift_with_the_hole_eV": {"r²SCAN": 0.26, "LAK": 0.28, "HSE06": 0.24}}], "other_atoms_within_4_Å": {"columns": "the atom (and its neighbours), its distance from the defect in Å, its initial-state shift in r²SCAN, and the change in that from the perfect film, in eV", "rows": ["O 72 (Ga2Zn) 1.99 0.12 0.33", "Ga 14 (4 O) 2.30 0.47 0.34", "Ga 7 (5 O, was 4 O) 2.60 -0.13 0.17", "O 131 (Ga2Zn) 2.65 -0.83 -0.19", "Ga 12 (4 O) 2.69 -0.42 0.08", "O 140 (Ga3) 2.93 0.66 0.09", "O 76 (Ga3) 2.98 0.88 0.18", "Ga 32 (4 O) 3.14 0.10 0.21", "O 133 (Ga2Zn) 3.23 0.10 0.39", "Zn 57 (4 O) 3.30 -0.07 0.18", "O 97 (Ga2Zn) 3.33 -0.09 -0.15", "O 163 (Ga2Zn) 3.41 -0.38 0.10", "O 117 (Ga2Zn, was GaZn2) 3.42 -0.04 0.84", "O 99 (Ga2Zn) 3.44 0.28 0.08", "Ga 37 (4 O) 3.68 -0.15 0.08", "O 148 (Ga2Zn2) 3.77 0.65 0.69", "Ga 45 (4 O) 3.79 0.41 -0.03", "O 93 (Ga2Zn2) 3.87 0.95 -0.07", "Ga 18 (4 O) 3.88 0.34 0.27", "O 104 (Ga2Zn) 3.89 -0.27 0.17", "O 164 (GaZn2) 3.91 -0.19 0.06", "Ga 30 (4 O) 3.96 -0.07 0.06", "O 142 (GaZn3, was GaZn2) 3.97 0.09 0.62", "Zn 62 (4 O) 3.98 0.42 0.15"]}, "initial-state_shifts_in_r²SCAN_of_the_cell's_95_O_other_than_a_hydroxyl's": {"mean_change_from_the_perfect_film_of_the_14_within_4_Å_eV": 0.22, "greatest_eV": {"here": 1.16, "at_the_same_sites_in_the_perfect_film": 1.2}, "number_over_+0.8_eV": {"here": 3, "at_the_same_sites_in_the_perfect_film": 4}}, "rough_addition_to_the_shifts_beside_the_defect_if_it_were_alone,_with_no_background_or_free_carriers,_as_a_point_charge_in_the_film's_calculated_static_permittivity_eV": 0.25, "mean_seconds_for_one_hole_on_16_vCPUs,_with_the_last_two_starting_from_r²SCAN's_orbitals": {"the start in PBEsol": 307, "r²SCAN": 324, "LAK": 324, "HSE06": 3464}, "run_times": ["r²SCAN ground state, with core levels and field gradients, in VASP, 2 runs (168 to 169 atoms): 568 to 782 s each on 16 vCPUs (AMD EPYC).", "single points with a core hole in r²SCAN, then LAK, then HSE06, in VASP, 2 runs (169 atoms): 4,420 to 4,422 s each on 16 vCPUs (AMD EPYC).", "LAK ground state, with core levels and field gradients, in VASP (169 atoms): 800 s on 16 vCPUs (AMD EPYC).", "HSE06 ground state, with core levels and field gradients, in VASP (169 atoms): 2,487 s on 16 vCPUs (Intel Xeon)."]}